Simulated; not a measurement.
{"formula": "MnNi4Au", "space_group": "F-43m", "property": "magnetic moments under pressure", "method": {"name": "r²SCAN, from cells of slightly less and more volume with the shape and atoms relaxed, at 0 K", "program": "dft", "known_error": "In our tests of r²SCAN on three strongly magnetic metals, the net moment's fall with pressure was within 12% of the measured one in two of them, but three times too small in YFe₂, and in 29 crystals whose d ln m/d ln V was 1 or more, another meta-GGA found no magnetic order in half, and typically differed by a factor of two in the rest."}, "notes": ["The values leave out spin–orbit coupling.", "The remaining notes are on the crystal's structure and ground state.", "r²SCAN can give a metal moments that are too large, or that the real one lacks, and can choose the wrong order."], "structure": {"cell": {"a": 6.66}, "sites": [["Mn", "4a", 0, 0, 0], ["Ni", "16e", 0.6249, 0.6249, 0.6249], ["Au", "4c", 0.25, 0.25, 0.25]], "relaxed_in": "r²SCAN", "starting_structure": "a calculated one from the Alexandria database"}, "values": {"log_moment_slope_with_log_volume": 0.51, "hydrostatic_bulk_modulus_GPa": 178}, "ground_state": {"method": "r²SCAN", "program": "dft", "energy_above_hull_meV_per_atom": 87, "magnetic_order": "ferromagnetic"}, "notes_on_the_results": {"notes": ["With 2% less and more volume (steps of 0.02 in ln V), and the shape and atoms relaxed, in the same magnetic order, the pressure changes by +3.74 and −3.40 GPa, which is a bulk modulus of 178 GPa.", "The integral of the spin density's size, which is 1.18 μB per atom, changes by −1.06% when squeezed and by +0.99% when stretched, so d ln m/d ln V is 0.51. The net moment changes by −0.070 and +0.065 μB per formula unit."]}, "run_times": {"this_property": ["r²SCAN relaxation in a fixed cell, 3 runs (6 atoms, 11×11×11 k-mesh, spin-polarised, 3 steps): 7 to 16 s each on 16 vCPUs, summing to 31 s."]}}